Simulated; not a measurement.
{"formula": "CoMnO4", "space_group": "P2/m", "property": "band gap", "method": {"name": "HSE06, without phonons or spin–orbit coupling", "program": "dft", "known_error": "In our tests on 44 magnetic insulators of 3d metals, HSE06 missed the measured gap, mostly an edge of absorption, by 0.7 eV on average, and was usually too wide."}, "notes": ["The least direct gap is taken within one spin.", "HSE06's band edges were sought on its k-mesh, at points where the ground state's bands lie at or near their edges, and where its own levels pointed to a narrower gap. So a place that symmetry doesn't fix is usually taken from those bands, and is only rough.", "Coordinates of k are in the reciprocal axes of the conventional cell.", "The remaining notes are on the crystal's structure and ground state.", "r²SCAN+U+rVV10 can choose the wrong magnetic order, or give one to a crystal that really has none."], "caution": "The crystal's structure or ground state is in some doubt; see the notes after the results.", "structure": {"cell": {"a": 4.897, "b": 2.846, "c": 4.687, "beta": 110.27}, "sites": [["Co", "1a", 0, 0, 0], ["Mn", "1e", 0.5, 0.5, 0], ["O", "2m", 0.2595, 0, 0.7855], ["O", "2n", 0.2342, 0.5, 0.2134]], "relaxed_in": "r²SCAN+U+rVV10 (U = 2.3 eV on Co and 1.7 eV on Mn)", "starting_structure": "a calculated one from the Alexandria database"}, "values": {"band_gap_eV": 2.42, "gap_type": "between opposite spins", "valence_top_at": "near k = (0.35, 0.06, −0.19)", "conduction_bottom_at": "zone-boundary point k = (0.5, 0.5, −0.5)", "least_direct_gap_eV": 2.62, "least_direct_gap_at": "zone-boundary point k = (0.5, 0, −0.5)", "sizes_of_the_largest_moments_within_atomic_spheres_μB": {"Mn": 2.68, "Co": 1.11}}, "ground_state": {"method": "r²SCAN+U+rVV10", "program": "dft", "energy_above_hull_meV_per_atom": 146, "band_gap_eV": 1.4, "magnetic_order": "ferromagnetic", "kind_of_order_is_decided_in_this_method": false}, "notes_on_the_results": {"notes": ["The valence top is in the majority spin, and the conduction bottom in the other.", "The remaining notes are on the crystal's structure and ground state.", "Another structure of this formula, one from the Materials Project in space group Cmmm, lies 53 meV per atom below the crystal.", "The magnetic order is undecided, since the lowest states are too close to rank with confidence.", "The gap depends on the order: in r²SCAN+U+rVV10 and on the same k-points, another state, with opposed spins and no net moment, has a gap that is 0.28 eV wider."]}, "run_times": {"this_property": ["HSE06 single point with band energies (6 atoms, 120 k-points, bands at 6 k-points, spin-polarised): 18 s on 16 vCPUs (AMD EPYC)."]}}